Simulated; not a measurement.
{"title": "HF breaking the Si–Si back bond of (*Si)₃Si(OH), with a second HF as the proton's relay, on Si(111), with one OH on each top Si atom", "sort": "cleavage of a back bond", "process": "chemical etching, by neutral molecules or atoms in a vacuum, with no ions, light or solvent", "equation": "(*Si)₃Si(OH) + HF(g) + HF(g) → (*Si)₂SiF(OH) + *SiH + HF(g)", "notation": "A star marks an atom that is bound to the rest of the solid, a dot a dangling bond, and (g) one molecule or atom in the gas.", "surface": "Si(111), with one OH on each top Si atom.", "molecules": ["HF, hydrogen fluoride"], "series": [{"series": "A molecule breaks one of a surface atom's bonds (the etchant: HF; the surface: Si(111), with one OH on each top Si atom; the site: 1; the bond: to *Si (a back bond); the atom's end groups: (OH); the atom's bonds to the solid: 3)", "what_changes": "the proton's relay", "here": "HF"}, {"series": "A molecule breaks one of a surface atom's bonds (the etchant: HF; the proton's relay: HF; the atom's end groups: (OH); the atom's bonds to the solid: 3; the kind of bond: one to the solid)", "what_changes": "the surface and its site, and where an atom has unlike bonds the one that breaks", "here": "Si(111), with one OH on each top Si atom; site 1; (*Si)₃Si(OH); bond to *Si (a back bond)"}], "method": {"slab": "The slab was cut from the bulk crystal, with 3 bilayers and an H-capped back. The lowest bilayer and its H are held. The best arrangements from annealing with the learned potential PET-MAD-S were at most 0.01 eV lower in DFT. For this record DFT relaxed all but the 27 held atoms of the slab's 81 (Si₅₄H₁₈O₉), in a periodic cell of 11.53 by 11.53 Å at 120° (1.15 nm²) that is 27.5 Å high. The cell's sides and the held atoms' places were set beforehand, with our DFT code, another plane-wave PAW code.", "dft": "Plane-wave PAW DFT in VASP 6.6.1, with a cutoff of 500 eV, a 2×2 mesh of k-points shifted from Γ by 0.5 and 0.5 of a step, Gaussian smearing of 0.01 eV and a dipole correction. Each gas is one molecule in a box, at the same cutoff. The PAW datasets are VASP's F_GW_new, H_GW, O_GW_new and Si, whose projectors are applied in real space on slabs. Structures were converged on r²SCAN+rVV10's own forces, to 0.03 eV/Å unless a doubt says otherwise, by our optimiser, in which a learned potential only chooses the next point. Each energy is then a single point from a fresh start, with its total moment held at a whole number. Where a closed shell on a slab had orbitals that polarise easily, or a narrow gap, a start with opposed moments was tried too, and a triplet if that won, if the gap was narrow or, in r²SCAN+rVV10, if one atom had filled and empty levels close together. A molecule with a small gap was tried at other total moments. Other methods began from r²SCAN+rVV10's moments, and on a slab kept an open shell's total. The lowest state is given, and that search can miss a lower one. The values in HSE06-D3(BJ), rev-vdW-DF2 and RPBE are such single points on r²SCAN+rVV10's structures, and not those methods' own minima or saddles. RPBE has no dispersion term, so can put a state that dispersion binds, as it does a large adsorbed molecule, far too high. Short launches in RPBE start each run, seed its spins, and print the charges of r²SCAN+rVV10's orbitals, which they then hold still. Their energies and forces, of which VASP can warn, aren't used. HSE06's exact exchange is on VASP's coarser grid (PRECFOCK = Fast), which by an estimate puts about 1% of such cases off by 0.02 to 0.05 eV, or over 10% of a small value.", "search": "Paths were searched with the potential PET-MAD (PET-MAD-S 1.6, learned from r²SCAN without spin), with D3(BJ) added. From 3 choices of reacting atoms it relaxed 179 poses with the bonds half made, tried to climb from 26 of them to saddles, and drove the bonds from 16 other starts, and found 25 paths, repeats included. 5 of the lowest paths were then tried in DFT. The record gives one that runs downhill from the gas if there is one, and otherwise the lowest, preferring those without side reactions. Each saddle has a negative curvature in DFT, and was followed down on both sides. A lower path, or another reaction altogether, may exist. Any barrier between the gas and the path's start wasn't searched for in DFT. Beside those counts, a second search from 40 new starts, with another learned potential, offered DFT two further paths. The lowest product was also sought by a second search, from new starts. Adsorbed forms were then sought again, by 236 relaxations on PET-MAD, this time also keeping those in which a proton passes to a base. DFT relaxed none of the new forms.", "clusters": "A value “on a cluster” is the slab's in HSE06-D3(BJ), plus the named method's less HSE06-D3(BJ)'s on H18F2OSi7, which is cut from each structure around the reacting atoms, with H on its 15 cut bonds. A gas is its own cluster. Those runs are PySCF's, all-electron and scalar-relativistic (X2C), with density fitting and no counterpoise correction. The functionals are in x2c-TZVPPall with added diffuse functions, and the VV10 and rVV10 terms are evaluated on densities that were converged without them. CCSD(T) is on restricted Hartree–Fock orbitals in x2c-TZVPPall, with a frozen core, and without the empty natural orbitals that MP2 and HSE06 hardly fill. MP2 adds those orbitals and the step to x2c-QZVPPall with diffuse functions, without extrapolating. Whatever the cluster leaves out, such as most of a molecule's binding by dispersion, stays the hybrid's. As a test of the cut, the change from r²SCAN+rVV10 to HSE06-D3(BJ) in the barrier differs by 0.03 eV between cluster and slab, or 1% of that value. In six steps of deposition, ωB97M-V's values on a cluster lay a mean 0.07 eV (6%) from its values on the whole slab in our DFT code, mostly binding more, and 0.19 eV (25%) for one adsorption.", "zero_point_terms": "They are harmonic, from the vibrations of 13 atoms at and around the reacting bonds, with all the others held. DFT's are from central differences of 0.03 Å, which soften the turning of an X–H, so that a free H₂'s or HF's reads up to about 200i cm⁻¹. "}, "known_errors": ["Where 17 saddles from the same search were set against experiments, mostly for small molecules on silicon and metals, r²SCAN+rVV10's energy from the gas was off by 0.38 eV on average (70% of their mean size), and too low in 16. Against seven measured activation energies of eliminations from silanes, halodisilanes and germanes in the gas, r²SCAN+rVV10 with zero-point terms was off by 0.18 eV on average (8%), and missed our mark on the changes between like reactions (0.28 eV off, or about 100% of their mean size). On those molecules ωB97M-V (7%) and CCSD(T) (5%) met our marks. The highest step of one atom's removal didn't predict the measured activation energies of eight whole etches of Si and SiO₂, and missed our mark. Three of those, all by halogens or their atoms, had a stage for which no path to a stable product was found, and the other five were off by 0.8 eV on average (about 80%). These checks, and any counts of repeated searches, are from calculations in our DFT code, another code. The quickest 26 of 28 steps that were searched afresh in both codes had the same sort of outcome, though in one a search found only a part of the path. Their r²SCAN+rVV10 barriers and other energies differed by a mean 0.018 eV (under 2%), and by at most 0.05 eV but for two reaction energies (0.13 and 0.28 eV), whose searches probably found different products. The other 2 weren't compared.", "In a random 44 steps with a whole barrier, a harder search from another seed moved that by a mean 0.04 eV (3%), and lowered no highest saddle by over 0.05 eV, but in two it found only a barrier 0.3 or 0.5 eV (5 or 48%) higher. Of eight with a partial or stray path, it lowered one by 1.05 eV (75% of those barriers' mean). Of 11 with no barrier, it gave a saddle in one. ", "Energies are electronic ones, extrapolated to no smearing, with no zero-point, thermal or entropy terms and no spin–orbit coupling. They hold for this slab and coverage, and the slab's size wasn't varied for this case.", "A lower adsorbed form may still lie nearby. "], "doubts": ["The full, ordered layer is an idealised ending."], "reacting_bonds": {"mechanism_searched": "The reacting Si atom gains F, and the Si atom from which it parts gains H. The proton goes by way of a second HF, which takes it and gives up one of its own.", "site_and_mechanism": "by a relay", "bonds_to_form": ["Si46–F82", "F84–H83", "Si45–H85"], "bonds_to_break": ["F82–H83", "F84–H85", "Si46–Si45"]}, "outcome": "Two saddles were found on the path.", "values": [{"quantity": "barrier", "definition": "The energy of saddle 1 less that of the adsorbed complex. It's the path's largest rise from a minimum to a later saddle. The path itself starts 0.38 eV above the latter, and no barrier between those two was calculated.", "eV": {"r²SCAN+rVV10": 2.03, "CCSD(T) on a cluster": 2.42, "HSE06-D3(BJ)": 2.28, "rev-vdW-DF2": 1.99, "RPBE": 2.06, "ωB97M-V on a cluster": 2.32}, "agreement": "The slab's 3 methods with dispersion span 0.29 eV, or 14% of r²SCAN+rVV10's value.", "zero_point_term_to_add_eV": {"r²SCAN+rVV10": -0.17}}, {"quantity": "saddle's energy from the gas", "definition": "The energy of saddle 1 less that of the reactants apart. It's negative where the saddle lies below the gas's level.", "eV": {"r²SCAN+rVV10": 0.34, "CCSD(T) on a cluster": 1.01, "HSE06-D3(BJ)": 0.76, "rev-vdW-DF2": 0.37, "RPBE": 1.23, "ωB97M-V on a cluster": 0.83}, "agreement": "The slab's 3 methods with dispersion agree on the sign, and span 0.42 eV, or 124% of r²SCAN+rVV10's value. RPBE, without dispersion, has the same sign as r²SCAN+rVV10.", "zero_point_term_to_add_eV": {"r²SCAN+rVV10": -0.01}}, {"quantity": "reverse barrier", "definition": "The energy of saddle 1 less that of the path's end. It's the largest such rise on the way back from the path's end.", "eV": {"r²SCAN+rVV10": 1.49, "CCSD(T) on a cluster": 1.93, "HSE06-D3(BJ)": 1.59, "rev-vdW-DF2": 1.35, "RPBE": 1.39, "ωB97M-V on a cluster": 1.88}, "agreement": "The slab's 3 methods with dispersion span 0.24 eV, or 16% of r²SCAN+rVV10's value.", "zero_point_term_to_add_eV": {"r²SCAN+rVV10": -0.12}}, {"quantity": "adsorption energy", "definition": "The energy of the adsorbed complex less that of the reactants apart. It's negative where the gas binds, before it reacts. Only places near the reacting sites were searched.", "eV": {"r²SCAN+rVV10": -1.69, "CCSD(T) on a cluster": -1.41, "HSE06-D3(BJ)": -1.52, "rev-vdW-DF2": -1.61, "RPBE": -0.83, "ωB97M-V on a cluster": -1.49}, "agreement": "The slab's 3 methods with dispersion agree on the sign, and span 0.17 eV, or 10% of r²SCAN+rVV10's value. RPBE, without dispersion, has the same sign as r²SCAN+rVV10.", "zero_point_term_to_add_eV": {"r²SCAN+rVV10": 0.16}}, {"quantity": "reaction energy", "definition": "The energy of the products apart less that of the reactants apart. It's negative where the step releases energy. The surface after was relaxed from this path's end, and may not be in its lowest form.", "eV": {"r²SCAN+rVV10": -0.66, "CCSD(T) on a cluster": -0.51, "HSE06-D3(BJ)": -0.4, "rev-vdW-DF2": -0.52, "RPBE": 0.04, "ωB97M-V on a cluster": -0.63}, "agreement": "The slab's 3 methods with dispersion agree on the sign, and span 0.26 eV, or 39% of r²SCAN+rVV10's value. RPBE, without dispersion, has the opposite sign to r²SCAN+rVV10.", "zero_point_term_to_add_eV": {"r²SCAN+rVV10": 0.04}}, {"quantity": "reaction energy to the lowest product found", "definition": "The same equation's energy, to the lowest product of a separate search over sites and conformers, which a learned potential proposed and DFT relaxed. No path to that product was calculated. This case's series take this value. Its route or site: by a relay. In it Si43 is bonded to H85, Si28, Si47 and Si52; Si46 is bonded to F82, O64, Si45 and Si37; F82 is bonded to Si46; H85 is bonded to Si43.", "eV": {"r²SCAN+rVV10": -0.85, "HSE06-D3(BJ)": -0.61, "rev-vdW-DF2": -0.71, "RPBE": -0.11}, "agreement": "The slab's 3 methods with dispersion agree on the sign, and span 0.24 eV, or 28% of r²SCAN+rVV10's value. RPBE, without dispersion, has the same sign as r²SCAN+rVV10."}, {"quantity": "reaction energy before anything leaves", "definition": "The energy of the path's end less that of the reactants apart.", "eV": {"r²SCAN+rVV10": -1.15, "CCSD(T) on a cluster": -0.92, "HSE06-D3(BJ)": -0.84, "rev-vdW-DF2": -0.98, "RPBE": -0.16, "ωB97M-V on a cluster": -1.05}, "agreement": "The slab's 3 methods with dispersion agree on the sign, and span 0.31 eV, or 27% of r²SCAN+rVV10's value. RPBE, without dispersion, has the same sign as r²SCAN+rVV10.", "zero_point_term_to_add_eV": {"r²SCAN+rVV10": 0.11}}, {"quantity": "desorption energy of what leaves", "definition": "The energy of the products apart less that of the path's end. It includes the surface's relaxation afterwards, and no barrier to it was searched for. In r²SCAN+rVV10 its surface after the step lies 0.19 eV above the lowest product found, so a better way to the gas may need up to that much less.", "eV": {"r²SCAN+rVV10": 0.49, "CCSD(T) on a cluster": 0.4, "HSE06-D3(BJ)": 0.44, "rev-vdW-DF2": 0.45, "RPBE": 0.2, "ωB97M-V on a cluster": 0.42}, "agreement": "The slab's 3 methods with dispersion agree on the sign, and span 0.05 eV, or 10% of r²SCAN+rVV10's value. RPBE, without dispersion, has the same sign as r²SCAN+rVV10.", "zero_point_term_to_add_eV": {"r²SCAN+rVV10": -0.07}}], "rate_constants": {"about": "log₁₀ of rates in s⁻¹ over one saddle at one site, by harmonic transition-state theory. Each takes its method's energies, and r²SCAN+rVV10's quantum vibrations of the atoms that the zero-point terms cover, with those under 50 cm⁻¹ raised to that. The spread is that of the methods with dispersion. It isn't the whole error, since tunnelling, other paths, anharmonic motion and the other atoms' entropy are left out. None is given where a barrier is too low for the theory, or from a molecule that the method binds by under 3kT. They haven't been checked against measurements, and aren't rates of growth or etching.", "tables": [{"of": "From the adsorbed complex over saddle 1. The molecule can desorb instead, so this doesn't rank gases by how readily they react.", "rates": [{"celsius": 25, "log10_per_second": {"r²SCAN+rVV10": -18.3, "CCSD(T) on a cluster": -24.9, "HSE06-D3(BJ)": -22.5, "rev-vdW-DF2": -17.5, "RPBE": -18.7, "ωB97M-V on a cluster": -23.1}, "spread_in_decades": 7.4}, {"celsius": 250, "log10_per_second": {"r²SCAN+rVV10": -4.4, "CCSD(T) on a cluster": -8.1, "HSE06-D3(BJ)": -6.7, "rev-vdW-DF2": -3.9, "RPBE": -4.6, "ωB97M-V on a cluster": -7.1}, "spread_in_decades": 4.2}, {"celsius": 600, "log10_per_second": {"r²SCAN+rVV10": 3.2, "CCSD(T) on a cluster": 0.9, "HSE06-D3(BJ)": 1.8, "rev-vdW-DF2": 3.5, "RPBE": 3.1, "ωB97M-V on a cluster": 1.6}, "spread_in_decades": 2.6}]}, {"of": "Backwards from the path's end over saddle 1. The molecule can desorb instead, so this doesn't rank gases by how readily they react.", "rates": [{"celsius": 25, "log10_per_second": {"r²SCAN+rVV10": -10.6, "CCSD(T) on a cluster": -18.0, "HSE06-D3(BJ)": -12.4, "rev-vdW-DF2": -8.2, "RPBE": -8.9, "ωB97M-V on a cluster": -17.3}, "spread_in_decades": 9.8}, {"celsius": 250, "log10_per_second": {"r²SCAN+rVV10": -0.5, "CCSD(T) on a cluster": -4.7, "HSE06-D3(BJ)": -1.5, "rev-vdW-DF2": 0.9, "RPBE": null, "ωB97M-V on a cluster": -4.3}, "spread_in_decades": 5.6}, {"celsius": 600, "log10_per_second": {"r²SCAN+rVV10": 5.0, "CCSD(T) on a cluster": 2.4, "HSE06-D3(BJ)": 4.3, "rev-vdW-DF2": 5.8, "RPBE": null, "ωB97M-V on a cluster": 2.7}, "spread_in_decades": 3.4}]}]}, "notes": ["Where two minima follow each other on the path, the saddle between them wasn't located. They can differ in conformation or in bonding."], "states": {"about": "All of these are r²SCAN+rVV10's, unless a key names another method. An atom's number is its place in the cell, and a bonded neighbour is any atom within about 1.3 times the sum of the covalent radii, which at a saddle can be a mere contact. Energies count from the surface before the step, with any arriving gas far away. An imaginary wavenumber is from DFT's curvature along a direction that the optimiser's model gave, so its size is roughly a lower limit. Stiff vibrations are the harmonic ones above 1300 cm⁻¹, of the atoms around the reacting bonds alone. A slab's gap and edges are those of the whole thin slab at its k-points, surface states and underside included, so they aren't the material's own. Those points omit Γ, so they can overstate even the slab's gap, and serve only to compare states. Where a molecule has no bound empty level, its LUMO is a state of its box. The dipole is the whole cell's, and is positive where its positive end is on top. Bader's charges are left out where their basins were doubtful, and on a slab with covalent bonds between like atoms, where their signs can mislead. Hirshfeld's are on another scale, and are usually several times smaller. ", "in_order": [{"state": "the surface before the step", "is": "a minimum", "lengths_Å": {"Si46–Si45": 2.34}, "stiff_vibrations_per_cm": [3772], "bonded_neighbours_Å": {"Si45": "Si46 2.34, Si30 2.35, Si54 2.35, Si48 2.35", "Si46": "O64 1.67, Si45 2.34, Si37 2.35, Si43 2.35"}, "hirshfeld_charges_e": {"Si45": -0.02, "Si46": 0.15}, "gap_eV": {"r²SCAN+rVV10": 1.3, "HSE06-D3(BJ)": 1.74}, "band_edges_from_the_vacuum_eV": {"r²SCAN+rVV10": {"highest_filled": -4.56, "lowest_empty": -3.26}, "HSE06-D3(BJ)": {"highest_filled": -4.91, "lowest_empty": -3.17}}, "dipole_e_Å": 0.24}, {"state": "the first arriving gas", "is": "a molecule of HF", "lengths_Å": {"F82–H83": 0.92}, "stiff_vibrations_per_cm": [4055], "bonded_neighbours_Å": {"F82": "H83 0.92", "H83": "F82 0.92"}, "hirshfeld_charges_e": {"F82": -0.22, "H83": 0.22}, "homo_lumo_gap_eV": {"r²SCAN+rVV10": 9.72, "HSE06-D3(BJ)": 10.73}}, {"state": "the second arriving gas", "is": "a molecule of HF", "lengths_Å": {"F84–H85": 0.92}, "stiff_vibrations_per_cm": [4055], "bonded_neighbours_Å": {"F84": "H85 0.92", "H85": "F84 0.92"}, "hirshfeld_charges_e": {"F84": -0.22, "H85": 0.22}, "homo_lumo_gap_eV": {"r²SCAN+rVV10": 9.72, "HSE06-D3(BJ)": 10.73}}, {"state": "the adsorbed complex", "is": "a minimum off the path, the lowest that was found with the gas whole, which may lie at another site", "energy_eV": -1.69, "lengths_Å": {"F84–H83": 4.94, "F82–H83": 1.02, "F84–H85": 1.02, "H83–O70": 1.38, "H85–O64": 1.39}, "stiff_vibrations_per_cm": [1321, 2249, 2315, 3410], "bonded_neighbours_Å": {"O64": "H65 0.98, Si46 1.70", "O70": "H71 0.97, Si49 1.72", "F82": "H83 1.02", "H83": "F82 1.02", "F84": "H85 1.02", "H85": "F84 1.02"}, "hirshfeld_charges_e": {"O64": -0.22, "O70": -0.21, "F82": -0.16, "H83": 0.12, "F84": -0.17, "H85": 0.12}, "gap_eV": {"r²SCAN+rVV10": 1.29, "HSE06-D3(BJ)": 1.73}, "dipole_e_Å": -0.12}, {"state": "the path's start", "is": "a minimum", "energy_eV": -1.32, "lengths_Å": {"Si46–F82": 4.22, "F84–H83": 1.47, "Si45–H85": 3.51, "F82–H83": 0.97, "F84–H85": 1.06, "Si46–Si45": 2.37}}, {"state": "saddle 1", "is": "a saddle", "energy_eV": 0.34, "lengths_Å": {"Si46–F82": 3.83, "F84–H83": 1.37, "Si45–H85": 1.75, "F82–H83": 1.0, "F84–H85": 1.39, "Si46–Si45": 2.68}, "angles_deg": {"H83–F82–Si46": 50, "Si45–Si46–F82": 76, "F82–H83–F84": 170, "H85–F84–H83": 101, "F84–H85–Si45": 135, "Si46–Si45–H85": 44}, "imaginary_wavenumber_per_cm": 957, "stiff_vibrations_per_cm": [2595, 3783], "bonded_neighbours_Å": {"Si45": "H85 1.75, Si54 2.37, Si48 2.37, Si30 2.42, Si46 2.68", "Si46": "O64 1.65, H85 1.87, Si37 2.32, Si43 2.33, Si45 2.68", "F82": "H83 1.00", "H83": "F82 1.00", "F84": "none", "H85": "Si45 1.75, Si46 1.87"}, "hirshfeld_charges_e": {"Si45": 0.03, "Si46": 0.2, "F82": -0.17, "H83": 0.12, "F84": -0.18, "H85": 0.01}, "gap_eV": {"r²SCAN+rVV10": 1.31, "HSE06-D3(BJ)": 1.74}, "dipole_e_Å": -0.3}, {"state": "intermediate 1", "is": "a minimum", "energy_eV": -0.34, "lengths_Å": {"Si46–F82": 3.96, "F84–H83": 1.17, "Si45–H85": 1.58, "F82–H83": 1.11, "F84–H85": 3.05, "Si46–Si45": 3.18}, "other_bonds_since_the_reactants": "Si46–H85 formed"}, {"state": "intermediate 2", "is": "a minimum", "energy_eV": -0.37, "lengths_Å": {"Si46–F82": 3.45, "F84–H83": 1.17, "Si45–H85": 1.57, "F82–H83": 1.11, "F84–H85": 3.17, "Si46–Si45": 3.18}, "other_bonds_since_the_reactants": "Si46–H85 formed"}, {"state": "saddle 2", "is": "a saddle", "energy_eV": -0.2, "lengths_Å": {"Si46–F82": 2.37, "F84–H83": 1.06, "Si45–H85": 1.59, "F82–H83": 1.23, "F84–H85": 3.14, "Si46–Si45": 3.18}, "angles_deg": {"H83–F82–Si46": 108, "Si45–Si46–F82": 71, "F82–H83–F84": 172, "H85–F84–H83": 50, "F84–H85–Si45": 93, "Si46–Si45–H85": 11}, "stiff_vibrations_per_cm": [1854, 1902, 3775], "bonded_neighbours_Å": {"Si45": "H85 1.59, Si54 2.33, Si48 2.34, Si30 2.37", "Si46": "O64 1.63, H85 1.65, Si37 2.32, Si43 2.34", "F82": "H83 1.23", "H83": "F84 1.06, F82 1.23", "F84": "H83 1.06", "H85": "Si45 1.59, Si46 1.65"}, "hirshfeld_charges_e": {"Si45": 0.09, "Si46": 0.27, "F82": -0.21, "H83": 0.1, "F84": -0.2, "H85": -0.08}, "gap_eV": {"r²SCAN+rVV10": 1.27, "HSE06-D3(BJ)": 1.71}, "dipole_e_Å": -0.31}, {"state": "the path's end", "is": "a minimum", "energy_eV": -1.15, "lengths_Å": {"Si46–F82": 1.66, "F84–H83": 0.94, "Si45–H85": 1.5, "F82–H83": 1.65, "F84–H85": 4.45, "Si46–Si45": 3.39}, "stiff_vibrations_per_cm": [2093, 3466, 3633], "bonded_neighbours_Å": {"Si45": "H85 1.50, Si30 2.32, Si54 2.34, Si48 2.35", "Si46": "O64 1.63, F82 1.66, Si43 2.36, Si37 2.37", "F82": "Si46 1.66", "H83": "F84 0.94", "F84": "H83 0.94", "H85": "Si45 1.50"}, "hirshfeld_charges_e": {"Si45": 0.03, "Si46": 0.29, "F82": -0.14, "H83": 0.15, "F84": -0.17, "H85": -0.1}, "gap_eV": {"r²SCAN+rVV10": 1.38, "HSE06-D3(BJ)": 1.81}, "dipole_e_Å": -0.13}, {"state": "the surface after the step", "is": "a minimum", "lengths_Å": {"Si46–F82": 1.63, "Si45–H85": 1.49, "Si46–Si45": 3.35}, "stiff_vibrations_per_cm": [2104, 3492], "bonded_neighbours_Å": {"Si45": "H85 1.49, Si30 2.30, Si54 2.33, Si48 2.34", "Si46": "O64 1.63, F82 1.63, Si43 2.38, Si37 2.38", "F82": "Si46 1.63", "H85": "Si45 1.49"}, "hirshfeld_charges_e": {"Si45": 0.03, "Si46": 0.3, "F82": -0.18, "H85": -0.09}, "gap_eV": {"r²SCAN+rVV10": 1.38, "HSE06-D3(BJ)": 1.82}, "band_edges_from_the_vacuum_eV": {"r²SCAN+rVV10": {"highest_filled": -4.92, "lowest_empty": -3.53}, "HSE06-D3(BJ)": {"highest_filled": -5.28, "lowest_empty": -3.46}}, "dipole_e_Å": 0.04}, {"state": "the leaving gas", "is": "a molecule of HF", "lengths_Å": {"F84–H83": 0.92}, "stiff_vibrations_per_cm": [4044], "bonded_neighbours_Å": {"H83": "F84 0.92", "F84": "H83 0.92"}, "hirshfeld_charges_e": {"H83": 0.22, "F84": -0.22}, "homo_lumo_gap_eV": {"r²SCAN+rVV10": 9.72, "HSE06-D3(BJ)": 10.73}}]}, "structures": {"about": "Positions in Å of the reacting groups and the atoms that hold them, with the vacuum along +z. The minima and saddles are r²SCAN+rVV10's. The slab is periodic in its plane, so two bonded atoms may be printed a cell apart.", "the path's start": "Si30 3.85 2.23 11.47; Si37 5.78 5.56 13.79; Si43 1.87 5.53 13.64; Si45 3.86 2.21 13.86; Si46 3.79 4.51 14.45; Si48 5.79 1.03 14.56; Si54 1.93 1.07 14.59; O64 3.59 4.75 16.15; F82 5.85 2.93 17.78; H83 4.88 2.92 17.81; F84 3.43 2.92 17.60; H85 3.42 3.78 16.97", "saddle 1": "Si30 3.85 2.28 11.49; Si37 5.84 5.53 13.74; Si43 1.86 5.52 13.73; Si45 3.85 2.10 13.91; Si46 3.85 4.69 14.61; Si48 5.83 0.95 14.56; Si54 1.88 0.96 14.56; O64 4.02 5.22 16.15; F82 5.73 2.94 17.45; H83 4.76 2.90 17.21; F84 3.49 2.68 16.73; H85 3.66 3.01 15.39", "saddle 2": "Si30 3.85 2.22 11.42; Si37 5.86 5.57 13.79; Si43 1.89 5.61 13.78; Si45 3.85 1.93 13.77; Si46 3.88 4.93 14.81; Si48 5.83 0.98 14.56; Si54 1.87 1.01 14.59; O64 3.48 5.45 16.30; F82 5.28 3.63 16.20; H83 4.56 2.88 16.86; F84 4.01 2.11 17.35; H85 3.65 3.34 14.48", "the path's end": "Si30 3.85 2.13 11.31; Si37 5.78 5.63 13.90; Si43 1.91 5.65 13.91; Si45 3.86 2.13 13.63; Si46 3.84 5.14 15.17; Si48 5.77 1.09 14.51; Si54 1.92 1.16 14.50; O64 3.88 6.09 16.50; F82 3.71 3.71 16.01; H83 4.63 3.28 17.32; F84 5.18 2.77 17.88; H85 3.90 3.62 13.71"}, "run_times": ["search for the step's paths with the learned potential PET-MAD and D3(BJ) (85 atoms): 4,712 s on 16 vCPUs (AMD EPYC).", "starts for a second search with the learned potential PET-MAD and D3(BJ) (85 atoms): 274 s on 8 vCPUs (AMD EPYC).", "searches for saddles and their ends with a learned potential, and not DFT (85 atoms): 156 s on one shared H100.", "single points on a second search's paths with the learned potential PET-MAD and D3(BJ) (85 atoms): 173 s on 4 vCPUs (AMD EPYC).", "search for the lowest product with the learned potential PET-MAD and D3(BJ), 2 runs (83 to 85 atoms): 280 to 451 s each on 16 vCPUs (AMD EPYC).", "first guesses at the step's saddles with the learned potential PET-MAD and D3(BJ) (83 atoms): 371 s on 16 vCPUs (AMD EPYC).", "relaxations with a learned potential, and not DFT (83 atoms): 35 s on one shared H100.", "checks of the proposed structures with the learned potential PET-MAD and D3(BJ) (83 atoms): 17 s on 8 vCPUs (AMD EPYC).", "search for adsorbed complexes with the learned potential PET-MAD and D3(BJ), 2 runs (85 atoms): 675 to 718 s each on 16 vCPUs (AMD EPYC).", "single points of a molecule or a capped cluster in HSE06-D3(BJ), ωB97M-V, r²SCAN+rVV10, in a triple-zeta basis, in PySCF, 4 runs (2 to 26 atoms): 5 to 220 s each on 8 vCPUs (AMD EPYC).", "CCSD(T) of a molecule or a capped cluster in a triple-zeta basis, with MP2 in a quadruple-zeta one, in PySCF, 6 runs (24 to 28 atoms): 620 to 3,221 s each on 16 vCPUs (AMD EPYC, Intel Xeon).", "CCSD(T) of a molecule or a capped cluster in a triple-zeta basis, with MP2 in a quadruple-zeta one, in PySCF, 2 runs (2 atoms): 4 to 10 s each on 8 vCPUs (AMD EPYC).", "single points of a molecule or a capped cluster in HSE06-D3(BJ), ωB97M-V, r²SCAN+rVV10, in a triple-zeta basis, in PySCF, 4 runs (28 atoms): 195 to 244 s each on 16 vCPUs (AMD EPYC)."]}